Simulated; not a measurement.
{"formula": "C3H6N6O", "space_group": "P2_1/c", "property": "effective masses", "method": {"name": "r²SCAN+rVV10 without spin–orbit coupling or phonons, as the bare bands' conductivity masses, averaged over each edge's carriers at 300 K", "program": "The DFT code and BoltzTraP2 26.3.1"}, "notes": ["A carrier's mass is the harmonic mean over directions.", "The distance to the next band is the least at one k-point, among the states within 0.1 eV of the edge.", "A density-of-states mass gives the effective density of states at 300 K, and can lie under the conductivity mass where a band isn't parabolic.", "Values are capped at 50 mₑ. A heavier mass is only rough, and the interpolation's noise can make it far too light.", "Coordinates of k are in the reciprocal axes of the conventional cell.", "The remaining notes are on the crystal's structure and ground state.", "In a crystal of molecules, the gap in r²SCAN+rVV10 was typically 35 to 45% narrower than by G₀W₀ in our tests."], "caution": "Some of these results are doubtful; see the notes after them.", "structure": {"cell": {"a": 13.531, "b": 5.485, "c": 8.243, "beta": 105.23}, "sites": [["C", "4e", 0.0816, 0.1377, 0.3253], ["C", "4e", 0.2536, 0.061, 0.2994], ["C", "4e", 0.398, 0.7374, 0.9313], ["H", "4e", 0.0507, 0.1443, 0.1893], ["H", "4e", 0.0277, 0.0532, 0.385], ["H", "4e", 0.1005, 0.1792, 0.8752], ["H", "4e", 0.3522, 0.5978, 0.4037], ["H", "4e", 0.4084, 0.6857, 0.0621], ["H", "4e", 0.4716, 0.7634, 0.9035], ["O", "4e", 0.1167, 0.739, 0.5198], ["N", "4e", 0.1745, 0.5093, 0.8649], ["N", "4e", 0.189, 0.7069, 0.9643], ["N", "4e", 0.246, 0.25, 0.1973], ["N", "4e", 0.3374, 0.2372, 0.6606], ["N", "4e", 0.3468, 0.5403, 0.8243], ["N", "4e", 0.3982, 0.0929, 0.2356]], "relaxed_in": "r²SCAN+rVV10", "starting_structure": "a measured one from the Crystallography Open Database"}, "values": {"electron_mass_mₑ": 16, "electron_masses_by_direction_mₑ": {"at 6° from c": 13, "along b": 13, "at 6° from the normal to the bc plane": 31}, "electron_density_of_states_mass_mₑ": 12, "effective_density_of_conduction_states_at_300_K_per_cm3": 1e+21, "conduction_bottom_at": "near k = (0, 0.17, 0)", "distance_to_the_next_conduction_band_eV": 0.0, "hole_mass_mₑ": "over 50", "hole_masses_by_direction_mₑ": {"along b": 40, "along c": "over 50", "normal to the bc plane": "over 50"}, "hole_density_of_states_mass_mₑ": 28, "effective_density_of_valence_states_at_300_K_per_cm3": 3.8e+21, "valence_top_at": "near k = (0, 0.17, 0)", "distance_to_the_next_valence_band_eV": 0.0}, "ground_state": {"method": "r²SCAN+rVV10", "program": "dft", "energy_above_hull_meV_per_atom": 424, "magnetic_order": "none"}, "notes_on_the_results": {"notes": ["Holes, whose edge lies at a point near k = (0, 0.17, 0): 40.5 mₑ along b, 95 along c and 1100 normal to the bc plane, with a harmonic mean of 83. Their density-of-states mass, with all bands and valleys, is 28.2 mₑ. At the edge's own wavevector, the next band lies 0.04 eV lower. Among the states within 0.1 eV of the edge, that vertical distance falls to zero.", "HSE06 puts the valence top at zone-boundary point k = (0.5, 0, 0), so the holes' masses may differ from these.", "The remaining notes are on the crystal's structure and ground state.", "Its volume ends 10% smaller than in the measured structure from which it began. The calculation leaves out thermal and zero-point expansion."], "on_the_method": {"known_error": "We have no test on crystals of molecules or on bands as narrow as its electrons' and holes', whose masses depend strongly on the functional, and whose real carriers often hop as small polarons."}}, "run_times": {"this_property": ["r²SCAN+rVV10 single point with band energies, 5 runs (64 atoms, 18 k-points): from 8 s (bands at 2 k-points) to 2.1 min (bands at 320 k-points) on 16 vCPUs, summing to 3.8 min.", "BoltzTraP2, band interpolation and Boltzmann transport (64 atoms, 10 bands, 161 irreducible k-points): 3 s on 4 vCPUs (AMD EPYC).", "Together these used 60 vCPU-minutes."]}}